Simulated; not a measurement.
{"formula": "W5Mo4Cr", "space_group": "P4/mmm", "property": "relaxed structure and formation energy", "method": {"name": "r²SCAN", "program": "dft", "known_error": "On alloys and other crystals with few anions or none in our tests, it missed measured formation enthalpies by 0.05 eV per atom and volumes by 1.5% on average. Its competing phases and elements may have used any of our builds. Put on one zero, their energies agreed within 0.13 meV per atom in nine of ten, but about one magnetic run in fifty ended in another state."}, "notes": ["A learned potential took the relaxation's first steps, and DFT finished it. No distortion of lower symmetry was looked for, except any that an order of spins or orbitals brings, so the crystal may be unstable against one.", "The values with spin–orbit coupling rest on a further run, with no atom moved. All the others leave it out.", "The hull is built from a list of measured and predicted phases of these elements, in the same method. Most of those were relaxed by a learned potential and then loosely by DFT, which in a few left the potential's cell as it was.", "In our tests the cohesive energies of 22 transition metals missed by 0.4 eV per atom on average, and a compound carries its elements' errors in proportion.", "The states at the Fermi level are averaged over about 0.1 eV.", "A label such as W1 counts that element's sites, in the structure's order.", "The formation energy is relative to bcc W, bcc Mo and antiferromagnetic bcc Cr.", "Our list of phases has no other structure of this formula, so none was compared.", "r²SCAN puts the magnetic metals Cr, Fe and Co too low in energy beside many of their compounds, so one that has been made can seem unstable, most of all where that element is among its competing phases. In our tests, the formation energies of CoSb, Co₂P, Zr₂Co, HfCo₂, FeGe, FeSi and Cr₃Si lay about 0.1 to 0.2 eV per atom above measured ones, but those of Pt's alloys with Cr or Fe (CrPt₃, FePt, FePt₃ and Fe₃Pt) lay about as far below."], "structure": {"cell": {"a": 3.133, "c": 15.649}, "sites": [["W", "1a", 0, 0, 0], ["W", "2g", 0, 0, 0.203], ["W", "2g", 0, 0, 0.4055], ["Mo", "2h", 0.5, 0.5, 0.1016], ["Mo", "2h", 0.5, 0.5, 0.3044], ["Cr", "1d", 0.5, 0.5, 0.5]], "relaxed_in": "r²SCAN", "before_relaxation": {"source": "a calculated one from the Alexandria database", "space_group": "P4/mmm", "cell": {"a": 3.152, "c": 15.737}, "sites": [["W", "1a", 0, 0, 0], ["W", "2g", 0, 0, 0.2031], ["W", "2g", 0, 0, 0.4055], ["Mo", "2h", 0.5, 0.5, 0.1015], ["Mo", "2h", 0.5, 0.5, 0.3044], ["Cr", "1d", 0.5, 0.5, 0.5]]}}, "values": {"formation_energy_eV_per_atom": 0.044, "energy_above_hull_meV_per_atom": 50, "cohesive_energy_eV_per_atom": 6.54, "band_gap_eV": 0.0, "states_at_fermi_level_per_eV_per_atom": 0.52, "unenhanced_sommerfeld_coefficient_mJ_per_K2_per_mol_of_atoms": 1.23, "density_g_per_cm3": 14.65, "volume_Å3_per_atom": 15.36, "magnetic_order": "none", "formation_energy_with_spin_orbit_eV_per_atom": 0.052, "band_gap_with_spin_orbit_eV": 0.0, "states_at_fermi_level_with_spin_orbit_per_eV_per_atom": 0.49, "dimensions_of_bonding": 3, "is_polar": false, "nearest_neighbours_Å": {"W–Cr": 2.66, "W–Mo": 2.72}, "neighbours": {"W1": "8 Mo at 2.73 Å and 6 W (4 at 3.13 and 2 at 3.18 Å)", "W2": "8 Mo (4 at 2.72 and 4 at 2.73 Å) and 6 W (4 at 3.13, 1 at 3.17 and 1 at 3.18 Å)", "W3": "4 Cr at 2.66 Å, 4 Mo at 2.72 Å and 6 W (1 at 2.96, 4 at 3.13 and 1 at 3.17 Å)", "Mo1": "8 W at 2.73 Å and 6 Mo (4 at 3.13, 1 at 3.17 and 1 at 3.18 Å)", "Mo2": "8 W at 2.72 Å, 1 Cr at 3.06 Å and 5 Mo (4 at 3.13 and 1 at 3.17 Å)", "Cr": "8 W at 2.66 Å, 2 Mo at 3.06 Å and 4 Cr at 3.13 Å"}, "lowest_mixture_of_other_formulas": [{"formula": "WMo", "space_group": "Pm-3m", "share_of_atoms": 0.767, "formation_energy_eV_per_atom": -0.008, "structure_is_from": "OQMD"}, {"formula": "W7Mo", "space_group": "R-3m", "share_of_atoms": 0.133, "formation_energy_eV_per_atom": -0.003, "structure_is_from": "Alexandria"}, {"formula": "Cr", "share_of_atoms": 0.1}], "energy_above_that_mixture_meV_per_atom": 50}, "notes_on_the_results": {"notes": ["No lower state came from starting with parallel or opposed spins. The first, coarse run had moments, which died in the relaxation."]}, "run_times": {"relaxation_and_ground_state": ["The learned potential PET-OMat, first guess at the structure, which DFT may not use (10 atoms): 9 s on 4 vCPUs (AMD EPYC).", "r²SCAN single point, 6 runs (10 atoms): from 12 s (50 k-points, spin-polarised) to 32 s (256 k-points, spin-polarised, light settings) on 4 vCPUs (AMD EPYC), summing to 2.0 min.", "r²SCAN single point, 6 runs (spin-polarised, light settings): from 12 s (20 atoms, 128 k-points) to 56 s (40 atoms, 64 k-points) on 16 vCPUs (AMD EPYC), summing to 2.1 min.", "r²SCAN relaxation, 4 runs (10 atoms, spin-polarised): from 15 s (288 k-points, 4 steps) to 32 s (256 k-points, 8 steps) on 16 vCPUs (AMD EPYC), summing to 91 s.", "r²SCAN single point (10 atoms, 256 k-points, spin-polarised, light settings): 54 s on 4 vCPUs (AMD EPYC).", "r²SCAN single point, 2 runs (20 atoms, 128 k-points, spin-polarised, light settings): 32 s to 2.1 min each on 16 vCPUs (AMD EPYC).", "r²SCAN single point with band energies (10 atoms, 324 k-points, bands at 162 k-points): 9 s on 16 vCPUs (AMD EPYC).", "r²SCAN single point with density of states (10 atoms, 162 k-points, 1,296-point k-mesh for the density of states): 21 s on 4 vCPUs (AMD EPYC).", "r²SCAN+SOC single point with density of states (10 atoms, 162 k-points, 1,296-point k-mesh for the density of states): 20 s on 16 vCPUs (AMD EPYC).", "Together these used 2.0 vCPU-hours."]}}